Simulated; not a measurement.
{"formula": "SrMg6Ag4", "space_group": "P-6m2", "property": "relaxed structure and formation energy", "method": {"name": "r²SCAN", "program": "dft", "known_error": "On alloys and other crystals with few anions or none in our tests, it missed measured formation enthalpies by 0.05 eV per atom and volumes by 1.5% on average. Its competing phases and elements may have used any of our builds. Put on one zero, their energies agreed within 0.13 meV per atom in nine of ten, but about one magnetic run in fifty ended in another state."}, "notes": ["A learned potential took the relaxation's first steps, and DFT finished it. No distortion of lower symmetry was looked for, except any that an order of spins or orbitals brings, so the crystal may be unstable against one.", "The hull is built from a list of measured and predicted phases of these elements, in the same method. Most of those were relaxed by a learned potential and then loosely by DFT, which in a few left the potential's cell as it was.", "In our tests the cohesive energies of 22 transition metals missed by 0.4 eV per atom on average, and a compound carries its elements' errors in proportion.", "The states at the Fermi level are averaged over about 0.1 eV.", "A label such as Mg1 counts that element's sites, in the structure's order.", "The formation energy is relative to fcc Sr (ferromagnetic in r²SCAN, unlike the real metal; the moments lower that metal by about 8 meV per Sr atom), hcp Mg and fcc Ag.", "Our list of phases has no other structure of this formula, so none was compared."], "values": {"formation_energy_eV_per_atom": -0.171, "energy_above_hull_meV_per_atom": 33, "cohesive_energy_eV_per_atom": 2.31, "band_gap_eV": 0.0, "states_at_fermi_level_per_eV_per_atom": 0.5, "unenhanced_sommerfeld_coefficient_mJ_per_K2_per_mol_of_atoms": 1.17, "density_g_per_cm3": 4.54, "volume_Å3_per_atom": 22.11, "magnetic_order": "none", "dimensions_of_bonding": 3, "is_polar": false, "nearest_neighbours_Å": {"Mg–Ag": 2.73, "Sr–Mg": 3.58}, "neighbours": {"Sr": "12 Mg (6 at 3.58 and 6 at 3.97 Å) and 6 Ag at 3.62 Å", "Mg1": "5 Ag (1 at 2.73 and 4 at 2.87 Å), 6 Mg (2 at 3.16 and 4 at 3.29 Å) and 2 Sr at 3.97 Å", "Mg2": "4 Ag (2 at 2.80 and 2 at 2.87 Å), 6 Mg (2 at 3.08 and 4 at 3.29 Å) and 2 Sr at 3.58 Å", "Ag1": "9 Mg (3 at 2.73 and 6 at 2.87 Å)", "Ag2": "6 Mg (2 at 2.80 and 4 at 2.87 Å), 2 Ag at 2.98 Å and 2 Sr at 3.62 Å"}, "lowest_mixture_of_other_formulas": [{"formula": "SrMg4Ag2", "space_group": "P4_2/mnm", "share_of_atoms": 0.636, "formation_energy_eV_per_atom": -0.2, "structure_is_from": "Alexandria"}, {"formula": "MgAg", "space_group": "Pm-3m", "share_of_atoms": 0.364, "formation_energy_eV_per_atom": -0.211, "structure_is_from": "the Materials Project"}], "energy_above_that_mixture_meV_per_atom": 33}, "structure": {"cell": {"a": 7.889, "c": 4.513}, "sites": [["Sr", "1a", 0, 0, 0], ["Mg", "3j", 0.5331, 0.4669, 0], ["Mg", "3k", 0.2031, 0.7969, 0.5], ["Ag", "1c", "1/3", "2/3", 0], ["Ag", "3k", 0.7926, 0.2074, 0.5]], "relaxed_in": "r²SCAN", "before_relaxation": {"source": "a calculated one from the Alexandria database", "space_group": "P-6m2", "cell": {"a": 8.02, "c": 4.459}, "sites": [["Sr", "1a", 0, 0, 0], ["Mg", "3j", 0.5328, 0.4672, 0], ["Mg", "3k", 0.2027, 0.7973, 0.5], ["Ag", "1c", "1/3", "2/3", 0], ["Ag", "3k", 0.7949, 0.2051, 0.5]]}}, "notes_on_the_results": {"notes": ["The relaxed crystal is itself among the listed phases, one from Alexandria.", "No lower state came from starting with parallel spins."]}, "run_times": {"relaxation_and_ground_state": ["The learned potential PET-MAD, first guess at the structure, which DFT may not use (11 atoms): 10 s on 4 vCPUs (Intel Xeon).", "r²SCAN single point, 5 runs (11 atoms): from 11 s (200 k-points, light settings) to 30 s (539 k-points) on 4 vCPUs (AMD EPYC), summing to 93 s.", "r²SCAN relaxation, 2 runs (11 atoms, 5 steps): 13 s (225 k-points) and 20 s (539 k-points) on 16 vCPUs (AMD EPYC).", "r²SCAN single point with band energies (11 atoms, 225 k-points, bands at 116 k-points): 15 s on 16 vCPUs (AMD EPYC).", "Together these used 20 vCPU-minutes."]}}